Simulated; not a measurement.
{"subject": "A step of wet etching: the Si–Ge bond of Si(SiH₃)₂(OH)–GeH₃, attacked in water by H₂O₂, as an oxidant, with 3 further water molecules", "context": "The cluster is a free molecule that stands for one site of SiGe, with no lattice to hold it. The etchant is met in peroxide baths. Clusters and etchants are crossed systematically, so this needn't be a workable etch, and one step's rate isn't a film's etch rate.", "cluster_smiles": "O[Si:1]([SiH3])([SiH3])[GeH3:2]", "etchant_smiles": "[OH:3][OH:4]", "numbered_atoms": "1 is the centre, 2 leaves it, and 3 or an atom like it attacks, and parts from 4. Protons on N, O, S and halogens are free to move, so the names are of the starting forms.", "total_charge": 0, "method": {"search": "A learned potential (OrbMol-v2), with a correction for the solvent that we fitted to DFT, searched at random for the complexes, intermediates and saddles, with protons passing directly or by way of the other molecules. It kept only paths on which the named etchant breaks the named bond, though a water may bind the centre too, and which leave the cluster's other bonds whole. So an attack by another of the molecules, on another bond or on a capping group may be faster. Most of that search ran on a quicker network that we taught to copy the potential, which then refined the lowest. All structures are closed shells, so no path by way of radicals, or of the solid's own electrons and holes, was searched.", "structures_and_vibrations": "B3LYP-D4 in PySCF, in a C-PCM continuum of water with SMD's radii (but at least 2 Å for metals), then converged the lowest candidates, followed each saddle downhill to both its ends by relaxations in short steps, and gave the vibrations, by differences of its forces. Its basis is def2-SVP on H to F, and def2-TZVP on heavier atoms without the main groups' f functions, with diffuse functions on N, chalcogens and halogens. Every structure, vibration and energy here is from DFT or beyond. ", "energies": "Final energies are single points by PySCF, in the def2-TZVPD basis with density fitting, in SMD's continuum of water at 25 °C, with SMD18's radii for Br and I and at least 2 Å for each metal. Elements past Kr have def2's scalar-relativistic core potentials, and there is no other relativity, no spin–orbit coupling and no counterpoise correction. The second continuum is C-PCM, with 1.2 times the van der Waals radii (1.32 Å for H, and at least 2.4 Å for metals) and no surface tensions. The values in a vacuum are on the same structures. There most ions with two or more negative charges don't bind their last electrons, which only the basis holds in. CCSD(T) is a composite estimate of its basis limit in a vacuum, with ωB97M-V's solvation energy added: Hartree–Fock in quadruple zeta, MP2's correlation extrapolated from triple and quadruple zeta (both by PySCF), and Psi4's DLPNO-CCSD(T) less its local MP2 in triple zeta, with its normal cut-offs, but for a tight one on pairs and looser ones on triples. The bases are jun-cc-pV(n+d)Z for H, B to F and Al to Cl, cc-pwCVnZ for the d block, and aug-cc-pwCVnZ less its highest diffuse shell for the heavier p block, with core potentials from Cu on. The d block's outer cores and the heavier p block's d shells are correlated, and other cores are frozen. On 14 small reactions of ours, the local approximation was 0.014 eV (0.6% of their mean size) from canonical CCSD(T) on average, and at most 0.04 eV (3%), and bound every complex a little too weakly.", "charges_and_bond_orders": "Charges, Wiberg's bond orders (both in intrinsic atomic orbitals) and frontier levels are ωB97M-V's in SMD. Atoms are numbered by their lines in that point's own structure, and angles are in degrees.", "free_energies": "A free energy adds to each method's energy the zero-point and thermal terms of a rigid rotor and harmonic oscillator, with Grimme's free-rotor entropy for soft modes, at 1 mol/L. Each state is the lowest arrangement that was found for it, with no symmetry number or entropy of conformers, so values are for one bond. Changes of conformer and of hydrogen bonds, the moves of protons away from an intermediate's centre or within the reactants' and products' complexes, and a metal's uptake of water are all taken to be fast.", "barriers_and_rates": "The barrier is the largest rise in free energy along the path, from the separate reactants, their complex, or any intermediate that is reached before that rise's top. B3LYP-D4, with estimated thermal terms, judges which minima off the path are so reached. But where such a minimum seemed deep enough to raise the barrier, and its way in lay within about 30 kJ/mol of that top, ωB97M-V at 25 °C settles it for all methods. Every method's barrier is along the path that is lowest by ωB97M-V, which needn't be its own lowest. Rates are Eyring's, with no tunnelling or recrossing. The continuum is that of pure water at 25 °C at every temperature, which is a rough stand-in for a hot or concentrated bath, and its own entropy is counted in the energy. Bringing molecules together costs a gas's entropy here, so a barrier from the separate reactants probably grows too fast with temperature, by roughly 15 kJ/mol in 100 K, and these rates give no reliable activation energy."}, "known_errors": "These calculations missed their check against measurements, in every method. On 31 measured rates of molecules in water, ωB97M-V's barriers are 13 kJ/mol (17%) off on average, which is over a hundredfold in rate. It orders 49 of 53 clearly different pairs of molecules' rates rightly, but its differences are about as far off as the measured ones are large. Against 19 etch rates of Si, Ge and their compounds, each taken as one site's barrier, it's 27 kJ/mol (30%) off, and orders only 16 of 21 clear pairs rightly, so it doesn't predict selectivities. Its 22 activation energies are 30 kJ/mol (51%) too low on average. No molecule tested an oxidation, fluoride's attack on Si, or any bond of Si or Ge but Si–O, and nothing tested HfO₂, ZrO₂, a low-k film or any III–V compound but AlN. For bonds of Ge, ωB97M-V rightly makes SiGe slower than Si in TMAH, but with a barrier 40 kJ/mol (46%) too high. That of Ge in H₂O₂ is 57 (83%) too high, which wrongly makes it slower than Si there, though it really etches far faster. In our oxidations by peroxides, ωB97M-V is on average 14 kJ/mol (about 12% of the barrier) above CCSD(T) at 100 highest saddles whose O–O is over 1.7 Å, by up to 49, but on average level with it at 292 shorter ones. So a barrier with a long O–O is probably too high, and its choice between two mechanisms with unlike O–O lengths is unreliable. The products' complex is the lowest oxidised form that was found, which may lie further steps beyond the last saddle. In our own tests, three new searches in place of the one, with an earlier and less thorough way of following them up, moved 102 barriers by 4 kJ/mol (6%) on average, 13 of them by over 10, and by at most 26. Converging and vibrating the structures again in a triple-zeta basis on every atom moved 21 smaller cases' barriers by 1.2 kJ/mol (1.4%) on average, and by at most 4. The forces leave out the grid's response. Adding it, on a finer grid, moved 34 structures' free energies by 0.3 kJ/mol on average (0.4% of a typical barrier), and by at most 3.", "separate_reactants": {"about": "The zero of every level is the cluster alone at 1 mol/L, and the etchant together with its waters at 1 mol/L, each in the continuum.", "cluster": {"centre": "Si2", "centre's_charge": 0.56, "centre's_neighbours": [{"atoms": "Si2–Ge5", "group": "GeH₃, which leaves", "length_ang": 2.4, "bond_order": 0.94, "charge": 0.2}, {"atoms": "Si2–O1", "group": "OH", "length_ang": 1.681, "bond_order": 0.74, "charge": -0.9, "hydrogen_bonds_accepted": 0, "angle_from_the_leaving_atom": 111}, {"atoms": "Si2–Si3", "group": "SiH₃", "length_ang": 2.354, "bond_order": 0.95, "charge": 0.36, "angle_from_the_leaving_atom": 109}, {"atoms": "Si2–Si4", "group": "SiH₃", "length_ang": 2.345, "bond_order": 0.97, "charge": 0.39, "angle_from_the_leaving_atom": 110}], "highest_filled_eV": -9.168, "lowest_empty_eV": 0.744}, "etchant_with_its_waters": {"molecules": "H₂O₂ + 3 H₂O", "highest_filled_eV": -10.452}}, "mechanism": "oxidation in several steps", "lowest_path_found": [{"point": "the reactants' complex", "molecules": "GeSi₃H₁₀O + H₂O₂ + 3 H₂O", "free_energy_at_25_C_kJ_per_mol": {"ωB97M-V": 17.0, "PBE0-D3(BJ)": 10.9, "r²SCAN-D4": 12.1, "LC-ωPBE-D3(BJ)": 15.2, "ωB97M-V in C-PCM": 23.7}, "energy_without_thermal_terms_by_ωB97M-V_kJ_per_mol": -36.9, "centre": "Si2", "centre's_charge": 0.54, "centre's_neighbours": [{"atoms": "Si2–Ge5", "group": "GeH₃, which leaves", "length_ang": 2.402, "bond_order": 0.94, "charge": 0.19}, {"atoms": "Si2–O1", "group": "OH", "length_ang": 1.677, "bond_order": 0.74, "charge": -0.88, "hydrogen_bonds_accepted": 1, "angle_from_the_leaving_atom": 111}, {"atoms": "Si2–Si3", "group": "SiH₃", "length_ang": 2.355, "bond_order": 0.96, "charge": 0.37, "angle_from_the_leaving_atom": 108}, {"atoms": "Si2–Si4", "group": "SiH₃", "length_ang": 2.347, "bond_order": 0.98, "charge": 0.39, "angle_from_the_leaving_atom": 111}]}, {"point": "saddle 1", "what": "Between the two ends of its descents, Si2–O7 forms and H25 moves from O7 to O9.", "unstable_mode_per_cm": "412i", "that_mode_mostly_changes": ["O7–H25", "O9–H25"], "free_energy_at_25_C_kJ_per_mol": {"ωB97M-V": 71.0, "PBE0-D3(BJ)": 67.0, "r²SCAN-D4": 55.8, "LC-ωPBE-D3(BJ)": 75.5, "ωB97M-V in C-PCM": 72.2}, "energy_without_thermal_terms_by_ωB97M-V_kJ_per_mol": 19.1, "note": "By ωB97M-V, with the thermal terms, it lies under a neighbouring minimum, and so is no barrier from that side.", "centre": "Si2", "centre's_charge": 0.68, "centre's_neighbours": [{"atoms": "Si2–Ge5", "group": "GeH₃, which leaves", "length_ang": 2.518, "bond_order": 0.77, "charge": 0.02}, {"atoms": "Si2–O1", "group": "OH", "length_ang": 1.718, "bond_order": 0.66, "charge": -0.85, "hydrogen_bonds_accepted": 1, "angle_from_the_leaving_atom": 93}, {"atoms": "Si2–Si3", "group": "SiH₃", "length_ang": 2.353, "bond_order": 0.93, "charge": 0.34, "angle_from_the_leaving_atom": 92}, {"atoms": "Si2–Si4", "group": "SiH₃", "length_ang": 2.347, "bond_order": 0.94, "charge": 0.35, "angle_from_the_leaving_atom": 95}, {"atoms": "Si2–O7", "group": "O(O)", "length_ang": 2.005, "bond_order": 0.32, "charge": -0.47, "hydrogen_bonds_accepted": 1, "angle_from_the_leaving_atom": 174}], "other_changing_bonds": [{"atoms": "O7–H25", "length_ang": 1.275, "bond_order": 0.36}, {"atoms": "O9–H25", "length_ang": 1.152, "bond_order": 0.48}]}, {"point": "intermediate 1", "what": "an adduct", "molecules": "GeSi₃H₁₁O₃⁻ + H₃O⁺ + 2 H₂O", "free_energy_at_25_C_kJ_per_mol": {"ωB97M-V": 76.0, "PBE0-D3(BJ)": 72.0, "r²SCAN-D4": 60.2, "LC-ωPBE-D3(BJ)": 83.5, "ωB97M-V in C-PCM": 79.8}, "energy_without_thermal_terms_by_ωB97M-V_kJ_per_mol": 16.7, "centre": "Si2", "centre's_charge": 0.73, "centre's_neighbours": [{"atoms": "Si2–Ge5", "group": "GeH₃, which leaves", "length_ang": 2.562, "bond_order": 0.72, "charge": -0.02}, {"atoms": "Si2–O1", "group": "OH", "length_ang": 1.723, "bond_order": 0.65, "charge": -0.85, "hydrogen_bonds_accepted": 1, "angle_from_the_leaving_atom": 91}, {"atoms": "Si2–Si3", "group": "SiH₃", "length_ang": 2.357, "bond_order": 0.92, "charge": 0.33, "angle_from_the_leaving_atom": 89}, {"atoms": "Si2–Si4", "group": "SiH₃", "length_ang": 2.348, "bond_order": 0.93, "charge": 0.34, "angle_from_the_leaving_atom": 92}, {"atoms": "Si2–O7", "group": "O(O)", "length_ang": 1.887, "bond_order": 0.41, "charge": -0.52, "hydrogen_bonds_accepted": 1, "angle_from_the_leaving_atom": 173}]}, {"point": "saddle 2", "what": "Between the two ends of its descents, H25 moves from O9 to O1.", "unstable_mode_per_cm": "555i", "that_mode_mostly_changes": ["O1–H25", "O9–H25"], "free_energy_at_25_C_kJ_per_mol": {"ωB97M-V": 79.8, "PBE0-D3(BJ)": 76.1, "r²SCAN-D4": 61.6, "LC-ωPBE-D3(BJ)": 87.3, "ωB97M-V in C-PCM": 84.0}, "energy_without_thermal_terms_by_ωB97M-V_kJ_per_mol": 32.1, "centre": "Si2", "centre's_charge": 0.75, "centre's_neighbours": [{"atoms": "Si2–Ge5", "group": "GeH₃, which leaves", "length_ang": 2.573, "bond_order": 0.7, "charge": -0.03}, {"atoms": "Si2–O1", "group": "OH", "length_ang": 1.749, "bond_order": 0.59, "charge": -0.77, "hydrogen_bonds_accepted": 1, "angle_from_the_leaving_atom": 90}, {"atoms": "Si2–Si3", "group": "SiH₃", "length_ang": 2.349, "bond_order": 0.93, "charge": 0.34, "angle_from_the_leaving_atom": 91}, {"atoms": "Si2–Si4", "group": "SiH₃", "length_ang": 2.361, "bond_order": 0.91, "charge": 0.33, "angle_from_the_leaving_atom": 89}, {"atoms": "Si2–O6", "group": "O(O)", "length_ang": 1.834, "bond_order": 0.46, "charge": -0.54, "hydrogen_bonds_accepted": 1, "angle_from_the_leaving_atom": 173}], "other_changing_bonds": [{"atoms": "O1–H25", "length_ang": 1.221, "bond_order": 0.4}, {"atoms": "O9–H25", "length_ang": 1.193, "bond_order": 0.43}]}, {"point": "intermediate 2", "what": "an adduct", "molecules": "GeSi₃H₁₂O₃ + 3 H₂O", "free_energy_at_25_C_kJ_per_mol": {"ωB97M-V": 73.5, "PBE0-D3(BJ)": 75.5, "r²SCAN-D4": 63.5, "LC-ωPBE-D3(BJ)": 84.7, "ωB97M-V in C-PCM": 71.5}, "energy_without_thermal_terms_by_ωB97M-V_kJ_per_mol": 17.0, "centre": "Si2", "centre's_charge": 0.68, "centre's_neighbours": [{"atoms": "Si2–Ge5", "group": "GeH₃, which leaves", "length_ang": 2.514, "bond_order": 0.75, "charge": 0.06}, {"atoms": "Si2–O1", "group": "OH₂", "length_ang": 1.972, "bond_order": 0.35, "charge": -0.72, "hydrogen_bonds_accepted": 0, "angle_from_the_leaving_atom": 172}, {"atoms": "Si2–Si3", "group": "SiH₃", "length_ang": 2.353, "bond_order": 0.93, "charge": 0.34, "angle_from_the_leaving_atom": 94}, {"atoms": "Si2–Si4", "group": "SiH₃", "length_ang": 2.351, "bond_order": 0.94, "charge": 0.33, "angle_from_the_leaving_atom": 94}, {"atoms": "Si2–O7", "group": "O(O)", "length_ang": 1.734, "bond_order": 0.66, "charge": -0.55, "hydrogen_bonds_accepted": 0, "angle_from_the_leaving_atom": 80}]}, {"point": "saddle 3", "what": "Between the two ends of its descents, Ge5–O7 forms, Si2–Ge5 breaks, O6–O7 breaks, H11 moves from O1 to O9 and H25 moves from O9 to O6.", "unstable_mode_per_cm": "280i", "that_mode_mostly_changes": ["O6–O7", "Ge5–O7"], "free_energy_at_25_C_kJ_per_mol": {"ωB97M-V": 92.1, "PBE0-D3(BJ)": 82.9, "r²SCAN-D4": 56.1, "LC-ωPBE-D3(BJ)": 109.9, "ωB97M-V in C-PCM": 89.0}, "energy_without_thermal_terms_by_ωB97M-V_kJ_per_mol": 33.9, "centre": "Si2", "centre's_charge": 0.72, "centre's_neighbours": [{"atoms": "Si2–Ge5", "group": "GeH₃, which leaves", "length_ang": 2.545, "bond_order": 0.67, "charge": 0.1}, {"atoms": "Si2–O1", "group": "OH₂", "length_ang": 1.897, "bond_order": 0.4, "charge": -0.72, "hydrogen_bonds_accepted": 0, "angle_from_the_leaving_atom": 168}, {"atoms": "Si2–Si3", "group": "SiH₃", "length_ang": 2.353, "bond_order": 0.94, "charge": 0.33, "angle_from_the_leaving_atom": 93}, {"atoms": "Si2–Si4", "group": "SiH₃", "length_ang": 2.352, "bond_order": 0.94, "charge": 0.34, "angle_from_the_leaving_atom": 94}, {"atoms": "Si2–O7", "group": "O(O)", "length_ang": 1.721, "bond_order": 0.65, "charge": -0.55, "hydrogen_bonds_accepted": 0, "angle_from_the_leaving_atom": 73}], "other_changing_bonds": [{"atoms": "Ge5–O7", "length_ang": 2.622, "bond_order": 0.12}, {"atoms": "O6–O7", "length_ang": 1.581, "bond_order": 0.85}]}, {"point": "the products' complex", "molecules": "GeSi₃H₁₀O₂ + 4 H₂O", "free_energy_at_25_C_kJ_per_mol": {"ωB97M-V": -427.7, "PBE0-D3(BJ)": -410.7, "r²SCAN-D4": -422.0, "LC-ωPBE-D3(BJ)": -422.3, "ωB97M-V in C-PCM": -423.8}, "energy_without_thermal_terms_by_ωB97M-V_kJ_per_mol": -488.0, "centre": "Si2", "centre's_charge": 1.04, "centre's_neighbours": [{"atoms": "Si2–Ge5", "group": "GeH₃(O), which leaves", "length_ang": 3.221, "bond_order": 0, "charge": 0.81}, {"atoms": "Si2–O1", "group": "OH", "length_ang": 1.664, "bond_order": 0.75, "charge": -0.89, "hydrogen_bonds_accepted": 1}, {"atoms": "Si2–Si3", "group": "SiH₃", "length_ang": 2.354, "bond_order": 0.93, "charge": 0.33}, {"atoms": "Si2–Si4", "group": "SiH₃", "length_ang": 2.356, "bond_order": 0.93, "charge": 0.33}, {"atoms": "Si2–O6", "group": "O(Ge)", "length_ang": 1.651, "bond_order": 0.76, "charge": -0.96, "hydrogen_bonds_accepted": 1}], "imaginary_modes_counted_as_real_per_cm": ["43i"]}], "barrier": {"at_25_C_kJ_per_mol": {"ωB97M-V": 92.1, "PBE0-D3(BJ)": 82.9, "r²SCAN-D4": 63.5, "LC-ωPBE-D3(BJ)": 109.9, "ωB97M-V in C-PCM": 89.0}, "range_over_the_methods_kJ_per_mol": 46.4, "that_range_as_percent_of_ωB97M-V's_barrier": 50, "by_ωB97M-V_it_runs": "from the separate reactants to saddle 3", "its_parts_by_ωB97M-V_kJ_per_mol": {"energy_in_a_vacuum": -21.5, "the_continuum": 55.4, "zero_point_energy": 2.0, "thermal_enthalpy": -1.3, "minus_T_times_entropy": 57.5}, "the_same_rise_by_the_structures'_B3LYP-D4_kJ_per_mol": 86.1}, "rates": [{"celsius": 25, "barrier_by_ωB97M-V_kJ_per_mol": 92.1, "log10_of_the_rate_per_second_with_1_mol_per_L_of_etchant": {"ωB97M-V": -3.3, "PBE0-D3(BJ)": -1.7, "r²SCAN-D4": 1.7, "LC-ωPBE-D3(BJ)": -6.5, "ωB97M-V in C-PCM": -2.8}, "log10_of_the_dilute_rate_constant_from_the_separate_reactants_by_ωB97M-V_L_per_mol_s": -3.3}, {"celsius": 80, "barrier_by_ωB97M-V_kJ_per_mol": 103.1, "log10_of_the_rate_per_second_with_1_mol_per_L_of_etchant": {"ωB97M-V": -2.4, "PBE0-D3(BJ)": -1.0, "r²SCAN-D4": 2.0, "LC-ωPBE-D3(BJ)": -5.0, "ωB97M-V in C-PCM": -1.9}}], "net_reaction": {"about": "That bond's reaction with the neutral reagent, between separate molecules in the continuum with no explicit water, each at 1 mol/L but for water, which is pure. The path's own products may differ from these, as by taking up water. Against eight measured equilibria, ωB97M-V's net reactions are 28 kJ/mol (109%) too favourable for the four in which HF replaces a borate's OH, and 6 (47%) off on average for the rest.", "smiles": "OO + O[Si]([SiH3])([SiH3])[GeH3] >> O + O[Si]([SiH3])([SiH3])[O][GeH3]", "free_energy_at_25_C_kJ_per_mol": {"ωB97M-V": -444.5, "PBE0-D3(BJ)": -422.0, "r²SCAN-D4": -433.3, "LC-ωPBE-D3(BJ)": -437.7, "CCSD(T)": -450.1, "ωB97M-V in C-PCM": -441.5}, "energy_without_thermal_terms_by_ωB97M-V_kJ_per_mol": -457.7}, "other_saddles_or_held_points": {"about": "These are the structures' own B3LYP-D4 energies, with no thermal terms, above the reactants' complex. None is on the paths above.", "list": [{"between": ["the products' complex", "intermediate 1"], "is_a_saddle": true, "energy_kJ_per_mol": 76.4, "changing_bonds_ang": ["Si–Ge 2.61", "Ge–O 2.64", "O–O 1.56", "O–H 1.42", "O–H 1.07"]}]}, "starts_in_the_search": 9145, "series": ["Si(OH)–GeH₃, with SiH₃ or GeH₃ on the centre, in which what changes is the number of GeH₃ groups on the centre", "Si(SiH₃)₂(OH)–GeH₃ with each etchant"], "structures_ang": {"the separate cluster": ["O -1.982 -0.165 -0.846", "Si -0.429 -0.033 -0.214", "Si 0.600 -2.144 -0.056", "Si 0.759 1.325 -1.713", "Ge -0.472 0.991 1.957", "H -2.630 -0.680 -0.341", "H -0.190 -3.050 0.821", "H 0.728 -2.783 -1.394", "H 1.961 -1.992 0.527", "H 0.803 0.715 -3.069", "H 0.138 2.673 -1.819", "H 2.151 1.479 -1.215", "H 0.954 1.070 2.539", "H -1.346 0.171 2.931", "H -1.046 2.422 1.889"], "the reactants' complex": ["O 0.605 1.156 -0.671", "Si -0.034 0.983 0.870", "Si -1.046 2.996 1.553", "Si 1.749 0.475 2.310", "Ge -1.706 -0.741 0.925", "O 1.475 -1.771 -2.003", "O 2.305 -0.622 -1.751", "O 1.582 -3.130 0.308", "O -1.126 -1.280 -2.833", "O -1.159 1.428 -2.623", "H -0.055 1.338 -1.405", "H -1.625 2.834 2.914", "H -0.061 4.111 1.588", "H -2.141 3.373 0.618", "H 2.415 -0.801 1.941", "H 1.218 0.351 3.694", "H 2.767 1.560 2.288", "H -2.250 -0.908 2.360", "H -1.159 -2.107 0.459", "H -2.891 -0.378 0.004", "H 1.526 -2.282 -1.145", "H 1.669 0.034 -1.351", "H 2.338 -2.843 0.845", "H 0.804 -2.843 0.815", "H -1.706 -1.665 -2.158", "H -0.212 -1.451 -2.505", "H -1.262 0.448 -2.749", "H -2.018 1.736 -2.296"], "saddle 1": ["O -1.689 -0.632 0.506", "Si -0.210 -1.099 -0.232", "Si 1.851 -0.107 0.323", "Si -0.245 -2.469 -2.138", "Ge 0.176 -2.993 1.382", "O -1.908 0.502 -1.918", "O -0.569 0.522 -1.355", "O -1.599 1.738 1.931", "O -0.604 2.704 -0.298", "O 1.760 3.870 -0.069", "H -2.129 -1.318 1.031", "H 2.344 0.970 -0.580", "H 1.778 0.461 1.698", "H 2.872 -1.190 0.338", "H -1.398 -3.412 -2.081", "H -0.311 -1.758 -3.445", "H 0.992 -3.299 -2.138", "H 0.705 -2.552 2.782", "H 1.210 -4.057 0.911", "H -1.104 -3.821 1.715", "H -2.435 0.231 -1.136", "H -1.667 0.840 1.527", "H -0.962 1.643 2.656", "H -0.936 2.481 0.626", "H -0.529 1.678 -0.817", "H 0.299 3.135 -0.216", "H 2.464 3.274 -0.375", "H 1.843 4.660 -0.628"], "intermediate 1": ["O -1.684 -0.622 0.485", "Si -0.217 -1.053 -0.309", "Si 1.888 -0.139 0.228", "Si -0.281 -2.553 -2.114", "Ge 0.209 -2.936 1.375", "O -1.867 0.493 -1.955", "O -0.528 0.477 -1.369", "O -1.689 1.778 1.814", "O -0.596 2.752 -0.292", "O 1.735 3.828 0.100", "H -2.086 -1.315 1.031", "H 2.414 0.953 -0.643", "H 1.860 0.394 1.619", "H 2.880 -1.250 0.200", "H -1.364 -3.563 -1.936", "H -0.467 -1.941 -3.461", "H 1.004 -3.307 -2.143", "H 0.874 -2.504 2.722", "H 1.133 -4.095 0.886", "H -1.083 -3.681 1.850", "H -2.418 0.281 -1.173", "H -1.723 0.862 1.439", "H -1.100 1.720 2.583", "H -0.998 2.491 0.614", "H -0.486 1.833 -0.781", "H 0.320 3.168 -0.143", "H 2.435 3.256 -0.256", "H 1.836 4.671 -0.371"], "saddle 2": ["O 0.148 -1.054 0.059", "Si 0.274 0.687 0.177", "Si 2.136 1.546 1.322", "Si -1.340 2.138 -0.752", "Ge 1.562 0.765 -2.049", "O -0.815 0.583 1.649", "O -0.256 -0.222 2.735", "O 1.788 -2.645 -1.276", "O -1.935 -2.267 0.191", "O -3.284 -0.475 1.472", "H 0.803 -1.586 -0.480", "H 3.198 0.505 1.436", "H 1.885 2.074 2.693", "H 2.718 2.657 0.515", "H -0.649 3.396 -1.149", "H -2.499 2.519 0.104", "H -1.894 1.532 -1.997", "H 0.985 -0.115 -3.207", "H 3.060 0.318 -1.991", "H 1.659 2.184 -2.698", "H -2.439 0.029 1.617", "H -0.277 -1.125 2.368", "H 2.704 -2.567 -0.967", "H 1.831 -2.427 -2.222", "H -0.907 -1.666 0.115", "H -2.577 -1.647 0.684", "H -2.294 -2.396 -0.703", "H -3.587 -0.742 2.354"], "intermediate 2": ["O -0.838 -0.139 -1.186", "Si -0.470 -0.010 0.747", "Si -2.653 -0.756 1.210", "Si -0.166 2.315 0.575", "Ge 0.254 -0.090 3.154", "O 1.360 -1.579 -0.686", "O 0.884 -1.085 0.615", "O -1.493 -2.621 -1.837", "O 0.928 1.002 -2.768", "O 3.079 0.539 -1.118", "H -0.168 0.269 -1.818", "H -3.607 -0.756 0.066", "H -2.611 -2.142 1.756", "H -3.222 0.115 2.276", "H -0.773 2.968 1.767", "H -0.736 2.960 -0.641", "H 1.293 2.621 0.598", "H -0.676 0.714 4.114", "H 0.313 -1.513 3.786", "H 1.671 0.504 3.415", "H 2.062 -0.913 -0.882", "H 0.744 1.945 -2.899", "H -2.241 -2.695 -2.451", "H -0.776 -3.123 -2.256", "H 1.766 0.964 -2.251", "H -1.043 -1.063 -1.515", "H 3.993 0.449 -1.431", "H 3.127 1.121 -0.341"], "saddle 3": ["O -1.258 -0.751 -0.152", "Si 0.604 -0.509 0.115", "Si 1.078 -0.536 -2.189", "Si 0.826 -2.567 1.232", "Ge 2.947 0.271 0.733", "O -1.002 1.585 1.233", "O 0.431 0.962 0.992", "O -1.177 2.907 -1.197", "O -2.615 -0.521 2.082", "O -2.453 0.653 -1.953", "H -1.840 -0.774 0.670", "H 1.250 0.859 -2.682", "H 0.045 -1.191 -3.039", "H 2.367 -1.249 -2.400", "H -0.263 -3.548 0.969", "H 0.875 -2.337 2.703", "H 2.116 -3.197 0.839", "H 3.224 0.410 2.256", "H 3.373 1.628 0.107", "H 4.003 -0.757 0.224", "H -0.740 2.233 1.911", "H -2.275 -1.065 2.811", "H -2.004 1.532 -1.842", "H -1.078 2.523 -0.294", "H -2.145 0.336 2.155", "H -0.275 2.947 -1.552", "H -2.270 0.369 -2.862", "H -1.745 -0.211 -0.871"], "the products' complex": ["O 0.634 0.550 1.357", "Si -0.160 1.319 0.112", "Si 1.311 2.797 -0.980", "Si -2.003 2.374 1.133", "Ge -2.102 -0.819 -1.314", "O -0.624 0.229 -1.038", "O -0.427 -1.895 2.161", "O 2.992 -0.447 0.591", "O 1.601 -1.544 -1.481", "O 0.382 -3.481 0.057", "H -0.092 -0.999 1.924", "H 0.577 3.593 -2.001", "H 2.391 2.040 -1.669", "H 1.940 3.743 -0.018", "H -1.525 3.406 2.091", "H -2.838 1.391 1.876", "H -2.858 3.038 0.113", "H -3.162 0.110 -1.923", "H -1.616 -1.899 -2.283", "H -2.524 -1.371 0.054", "H 0.881 -0.882 -1.510", "H -1.392 -1.816 2.107", "H 1.556 0.221 1.152", "H 3.616 0.223 0.272", "H 1.192 -2.293 -0.981", "H 0.058 -2.937 0.818", "H -0.421 -3.788 -0.389", "H 2.614 -0.865 -0.227"]}, "run_times": ["search by a learned potential (OrbMol-v2) plus a model of solvation (28 atoms): 834 s on 32 vCPUs (AMD EPYC).", "convergence of saddles, with the descents to their ends, by B3LYP-D4 in C-PCM water, in PySCF, 5 runs (28 atoms): 747 to 2,586 s each on 8 vCPUs (AMD EPYC, Intel Xeon).", "relaxation of the lowest candidates by B3LYP-D4 in C-PCM water, in PySCF, 5 runs (16 to 28 atoms): 173 to 630 s each on 8 vCPUs (AMD EPYC, Intel Xeon).", "vibrations by B3LYP-D4 in C-PCM water, in PySCF, 7 runs (28 atoms): 563 to 885 s each on 32 vCPUs (AMD EPYC, Intel Xeon).", "def2-TZVPD single points in PySCF, in four functionals in SMD water, and in ωB97M-V also in C-PCM and a vacuum, 16 runs (3 to 28 atoms): 18 to 1,397 s each on 4 vCPUs (AMD EPYC, Intel Xeon).", "search by a learned potential (OrbMol-v2) plus a model of solvation, 3 runs (13 to 16 atoms): 24 to 145 s each on 16 vCPUs (AMD EPYC).", "relaxation of the lowest candidates by B3LYP-D4 in C-PCM water, in PySCF, 4 runs (3 to 15 atoms): 17 to 130 s each on 4 vCPUs (AMD EPYC).", "vibrations by B3LYP-D4 in C-PCM water, in PySCF, 2 runs (15 to 16 atoms): 145 to 234 s each on 16 vCPUs (Intel Xeon).", "vibrations by B3LYP-D4 in C-PCM water, in PySCF, 3 runs (3 to 13 atoms): 7 to 184 s each on 4 vCPUs (AMD EPYC, Intel Xeon).", "search by a learned potential (OrbMol-v2) plus a model of solvation, 2 runs (3 to 4 atoms): 10 to 60 s each on 4 vCPUs (AMD EPYC)."]}